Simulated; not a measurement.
{"formula": "LaCuSbO", "space_group": "P4/nmm", "property": "optical response and colour of a metal", "method": {"name": "r²SCAN", "program": "dft", "known_error": "In our tests on 21 metals, its reflectance near 633 nm missed the measured one by 4 percentage points in the median, but by 19 to 28 in copper, TiN and AuAl₂, and in an earlier test by 38 in VN."}, "notes": ["The spectrum is that of independent particles, without local fields or spin–orbit coupling. The free electrons' damping isn't calculated, but taken as 0.1 eV. The transitions between bands are smeared by 0.1 eV, and their lifetimes, which would smooth peaks and dips, are left out.", "A reflectance is a flat surface's at normal incidence, and the colour is that of its mirror reflection in daylight. They and ε are means over polarisations. The film is free-standing and has that mean ε, and the sunlight is AM1.5G. The sphere is far smaller than the wavelength, and a value for a range is a mean over photon energy. The dip is the lowest clear local minimum from 390 to 750 nm, and its place is only rough.", "r²SCAN puts the filled d bands of Cu too high, so any transitions from them begin too low, in a true metal by some tenths of an eV. r²SCAN misplaces the f levels of La, so the transitions from or to them are unreliable.", "The lowest plasmon is taken as the first energy at which ε₁ rises through zero with an ε₂ under 2, or under 5 if that zero is sharp. The strongest peak of energy loss can lie far higher."], "values": {"unscreened_plasma_energy_of_free_electrons_eV": 3.47, "least_unscreened_plasma_energy_over_polarisations_eV": 1.36, "polarisation_of_plasmon_and_onset": "across c", "lowest_plasmon_eV": 1.78, "interband_onset_eV": null, "width_of_clear_window_above_plasmon_eV": 0.5, "reflectance_percent": {"450 nm": 36, "550 nm": 23, "633 nm": 15, "650 nm": 13}, "permittivity_at_633_nm": {"ε1": 5.8, "ε2": 1.7}, "dip_in_reflectance": {"wavelength_nm": 670, "reflectance_percent": 11}, "interband_ε2": {"0.5 eV": 6.8, "0.75 eV": 9.8, "1 eV": 10, "1.25 eV": 5.1, "1.5 eV": 3.1, "2 eV": 1.8, "3 eV": 11, "5 eV": 6.8}, "colour_CIELAB": {"L*": 55, "a*": -3, "b*": -18, "C*": 18}, "sunlight_absorbed_by_an_opaque_piece_percent": 59, "daylight_through_a_10_nm_film_percent": 72, "width_of_hyperbolic_range_eV": 0.67, "absorption_of_a_small_sphere_in_water_um2_per_um3": {"400 to 700 nm": 5.1, "700 to 1350 nm": 18}, "mean_interband_ε2_from_800_to_2500_nm": 7.3}, "structure": {"origin_choice": 2, "cell": {"a": 4.084, "c": 9.853}, "sites": [["La", "2c", 0.25, 0.25, 0.3765], ["Cu", "2a", 0.75, 0.25, 0], ["Sb", "2c", 0.25, 0.25, 0.835], ["O", "2b", 0.75, 0.25, 0.5]], "relaxed_in": "r²SCAN", "starting_structure": "a calculated one, made by putting other elements into a structure from the Materials Project or the Crystallography Open Database and relaxing it with the learned potential PET-OMat"}, "ground_state": {"method": "r²SCAN", "program": "dft", "energy_above_hull_meV_per_atom": 17, "magnetic_order": "none"}, "notes_on_the_results": {"notes": ["The free electrons' plasma energy is 3.47 eV (4.1 across c and 1.4 along c). The plasmon is given for light polarised across c, where the crystal conducts best. With the transitions between bands, the lowest plasmon lies at 1.78 eV, where that polarisation's ε₁ rises through zero and ε₂, with the free electrons' part, is 0.72. By axis, the lowest plasmons are: 1.78 eV across c and none under 8 eV (a zero at 0.40 eV is too damped) along c.", "Up to 8 eV, the mean ε₂ of the transitions between bands has local peaks of 11 at 0.9 eV and 17 at 3.2 eV. For light polarised across c, the ε₂ of the transitions between bands is already over 1 at 0.3 eV, the lowest energy that is looked at, so no onset is given. But it falls under 1 higher up. Counting only energies below 5 eV, it stays there longest from 1.69 eV, and that stretch ends at 2.28 eV. It stays under 1 from the plasmon up to 2.28 eV, which is a clear window of 0.50 eV.", "At 633 nm, by axis, ε is 2.9 + 0.25i across c and 11 + 4.7i along c. Depending on the polarisation, it reflects 7% across c and 32% along c, a contrast of 25 points.", "Between 0.5 and 5 eV, a small sphere of it in water absorbs with its most prominent peak at 1.61 eV, where its cross-section for each volume is 50 μm² per μm³ and ε is −2.8 + 2.1i for the polarisation that absorbs most. The sphere's plasmon needs ε₁ near −3.5 and a small ε₂.", "From 1.03 eV to 1.70 eV the crystal is hyperbolic: ε₁ is negative for one polarisation and positive for another, and in both larger in size than ε₂. The loss matters least at 1.28 eV, where ε is −8.5 + 5.9i across c and 9.5 + 4.2i along c. Its lower end is set by the negative ε₁, and just beyond it ε is −14 + 15i across c. Its upper end is set by the negative ε₁, and just beyond it ε is −1.1 + 1.1i across c. The next widest such range is from 0.52 to 0.76 eV."]}, "run_times": {"this_property": ["r²SCAN single point with independent-particle optics (8 atoms, 384 k-points, 192-point k-mesh for the optics, 124 bands, k·p interpolation between the k-points): 58 s on 4 vCPUs (AMD EPYC)."]}}